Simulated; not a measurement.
{"formula": "Pd2AgSn", "space_group": "Fm-3m", "property": "optical response and colour of a metal", "method": {"name": "r²SCAN", "program": "dft", "known_error": "In our tests on 21 metals, its reflectance near 633 nm missed the measured one by 4 percentage points in the median, but by 19 to 28 in copper, TiN and AuAl₂, and in an earlier test by 38 in VN."}, "notes": ["The spectrum is that of independent particles, without local fields or spin–orbit coupling. The free electrons' damping isn't calculated, but taken as 0.1 eV. The transitions between bands are smeared by 0.1 eV, and their lifetimes, which would smooth peaks and dips, are left out.", "A reflectance is a flat surface's at normal incidence, and the colour is that of its mirror reflection in daylight. They and ε are means over polarisations. The film is free-standing and has that mean ε, and the sunlight is AM1.5G. The sphere is far smaller than the wavelength, and a value for a range is a mean over photon energy. The dip is the lowest clear local minimum from 390 to 750 nm, and its place is only rough.", "r²SCAN puts the filled d bands of Ag too high, so any transitions from them begin too low, in a true metal by some tenths of an eV.", "The lowest plasmon is taken as the first energy at which ε₁ rises through zero with an ε₂ under 2, or under 5 if that zero is sharp."], "structure": {"cell": {"a": 6.442}, "sites": [["Pd", "8c", 0.25, 0.25, 0.25], ["Ag", "4a", 0, 0, 0], ["Sn", "4b", 0.5, 0.5, 0.5]], "relaxed_in": "r²SCAN", "starting_structure": "a calculated one from the Alexandria database"}, "values": {"unscreened_plasma_energy_of_free_electrons_eV": 7.66, "lowest_plasmon_eV": null, "interband_onset_eV": null, "reflectance_percent": {"450 nm": 30, "550 nm": 47, "633 nm": 60, "650 nm": 66}, "permittivity_at_633_nm": {"ε1": -5.0, "ε2": 4.9}, "dip_in_reflectance": {"wavelength_nm": 430, "reflectance_percent": 27}, "interband_ε2": {"0.5 eV": 25, "0.75 eV": 6.6, "1 eV": 2.9, "1.25 eV": 1.7, "1.5 eV": 1.2, "2 eV": 4.5, "3 eV": 5.8, "5 eV": 5.4}, "plasmonic_quality_−ε1/ε2_at_633_nm": 1.0, "colour_CIELAB": {"L*": 75, "a*": 1, "b*": 20, "C*": 20}, "sunlight_absorbed_by_an_opaque_piece_percent": 28, "daylight_through_a_10_nm_film_percent": 53, "absorption_of_a_small_sphere_in_water_um2_per_um3": {"400 to 700 nm": 35, "700 to 1350 nm": 2.4}, "mean_interband_ε2_from_800_to_2500_nm": 5.1}, "ground_state": {"method": "r²SCAN", "program": "dft", "energy_above_hull_meV_per_atom": 18, "magnetic_order": "none"}, "notes_on_the_results": {"notes": ["The mean ε₁ first rises through zero at 2.72 eV, but with an ε₂ of 5.1 that is too damped to count as a plasmon. The mean ε has no plasmon up to 24 eV.", "Up to 8 eV, the mean ε₂ of the transitions between bands has local peaks of 6.1 at 2.3 eV and 9.6 at 3.7 eV. It is already over 1 at 0.3 eV, the lowest energy that is looked at, so no onset is given.", "Between 0.5 and 5 eV, a small sphere of it in water absorbs with its most prominent peak at 2.56 eV, where its cross-section for each volume is 43 μm² per μm³ and ε is −1.4 + 5.6i. By 5 eV that cross-section has risen further, to 64. The sphere's plasmon needs ε₁ near −3.5 and a small ε₂."]}, "run_times": {"this_property": ["r²SCAN single point with independent-particle optics (4 atoms, 1,024 k-points, 67 bands, k·p interpolation between the k-points): 25 s on 4 vCPUs (AMD EPYC)."]}}